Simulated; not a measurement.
{"film": "amorphous InGaZnO₄ of low density (5.24 g/cm³)", "defect": "an oxygen vacancy", "method": "Plane-wave PAW DFT in VASP 6.6.1, with the potentials In_d, Ga_d_GW, Zn, O and H, at 450 eV, in a periodic amorphous cell of about 72 metal atoms, made self-consistent at the one k-point (¼, ¼, ¼). Each run begins with a rough one in PBEsol, which in a charged cell gives a BRMIX warning, as it starts from neutral atoms. Every run is a single point at a structure that r²SCAN relaxed in our DFT code, in a cell that a learned potential had quenched. A defect's structure is a minimum from a search about one site. It needn't be the lowest there, nor its charge the stable one. The cell has one defect for about 100 O, and a uniform background cancels any charge. Its O are matched to the perfect film's by the least movement, which also names any vacant site, and a distance from the defect is from the nearest of that site and its H. r²SCAN and LAK are meta-GGAs, and HSE06 is a screened hybrid. A quadrupole coupling, as NMR sees it, is C_Q = eQV_zz/h, where V_zz is the largest principal value in size of the electric field gradient at the nucleus, with the atoms at rest and no spin. η is that tensor's asymmetry, from 0 to 1, and near 1 the sign of C_Q means little. Q is 2.85783 for ²H, −25.58 for ¹⁷O, 772 for ¹¹⁵In, 107 for ⁷¹Ga and 122 for ⁶⁷Zn, in mb (Pyykkö, Mol. Phys. 116, 1328, 2018), the last good to 8%. The cores are frozen, so their polarisation is left out. The atoms described are any H, any hydroxyl's O, the nearest metal to any H on metal and, where electrons are trapped, the nearby metal or pair of metals whose spheres gain most s electrons in r²SCAN. Beside an H, those must also match the metals that hold the electrons in our DFT code. If that leaves no O or no metal, the most changed one is added, which is that within 4 Å whose 1s level the defect moves most, up or down. In, Ga and Zn count as bonded to O within 2.65, 2.35 and 2.5 Å, and to H within 2.45, 2.2 and 2.25, and H to O within 1.3.", "film's_making": "The film is modelled by 8 cubic, periodic and stoichiometric cells of 168 atoms, with no surface and no hydrogen of their own. A learned potential cooled each from a melt, at 10 K/ps from 1,900 to 700 K, in a swollen box that it then released, which left it less dense, with wider voids. r²SCAN relaxed the cells to zero pressure, though a cube keeps a shear stress of about 1 GPa, and aged them: it put a vacancy (neutral, and +2) or a proton at each O, or a hydride beside each metal atom, relaxed, undid that and relaxed again, and kept any form that was over 0.04 eV lower with no O–O or metal–metal bond. A wider search can still find lower ones. A sputtered or ALD film isn't made so, and its structure may differ.", "known_errors": "Against PySCF's r²SCAN with all electrons in 11 small molecules, the gradients at In, Ga and Zn were on average 10 to 12% too small with the usual potentials, and 2 to 4% with semicore ones, which free the next s and p shells. With either they were about 4% too small at O, and 3% too large at H. In four cells of amorphous InGaZnO₄, semicore potentials raised In's by 10%, Ga's by 9% and Zn's by 4%. No value here is corrected for that. In five defects' cells with the usual potentials, a cutoff of 600 eV or four k-points moved an element's in r²SCAN by under 1% on average. No larger cell was tried, and no second code has repeated a film.", "lab_check": "Against seven measured couplings of Zn, Ga and O in crystalline oxides and hydroxides, r²SCAN's median miss was 20%, which misses our bar of 15%, LAK's 20% and HSE06's 18%. r²SCAN's were 20 to 26% too small at three Ga, 43% at the one Zn, and up to 17% too large at three O. With semicore potentials, which we tried afterwards, its median miss was 18%. We found none at In or H, or in a film.", "series": "Quadrupole couplings: oxygen vacancies in amorphous InGaZnO₄ of low density (5.24 g/cm³)", "cell": {"name": "cell 7, site 163", "atoms_with_no_defect": "In24 Ga24 Zn24 O96", "side_Å": 13.43, "film's_density_g/cm³": 5.24}, "charge": "0", "metals_about_the_vacant_site_in_the_perfect_film": "In2Zn", "atoms_within_4_Å_of_the_defect_or_described_below,_by_their_numbers_in_this_cell,_xyz_in_Å": "the vacant site: 0.00 0.00 0.00; In 21: -1.10 0.43 1.36; Zn 61: -1.83 -0.12 -1.01; O 126: 0.28 -0.98 2.09; In 3: 1.55 -1.84 0.69; O 154: 2.70 -0.74 -0.51; O 132: -0.66 2.56 1.12; Ga 43: 2.26 -0.04 -2.14; O 113: -1.73 -1.05 -2.71; O 90: 1.04 -1.03 -3.07; O 82: -2.62 1.54 -1.58; O 92: 2.12 1.76 -2.08; Ga 38: 0.74 3.51 0.43; O 147: 0.56 -3.62 0.30; O 124: 2.45 2.96 0.63; O 79: -2.09 1.10 3.11", "about_this_form": ["The perfect film here is a lower form of the cell, to which the search for this defect led."], "nuclei": [{"nucleus": "¹⁷O of atom 154", "is": "the most changed O within 4 Å", "neighbours_(and_how_many_O_each_metal_has)": "Ga at 1.83 Å (4 O), In at 1.99 Å (4 O), Zn at 2.04 Å (4 O)", "from_the_defect_Å": 2.85, "in_the_perfect_film": "Ga at 1.83 Å (4 O), Zn at 1.99 Å (4 O), In at 2.04 Å (5 O)", "moved_from_there_Å": 0.22, "in_the_perfect_film_in_r²SCAN": {"C_Q_MHz": 4.15, "η": 0.66}, "C_Q_MHz": {"r²SCAN": 5.15, "LAK": 4.71, "HSE06": 5.38}, "η": {"r²SCAN": 0.82, "LAK": 0.84, "HSE06": 0.84}}, {"nucleus": "¹¹⁵In of atom 21", "is": "a metal with a share of the trapped electrons", "neighbours": "O at 2.10, 2.12 and 2.19 Å; nearest metal Zn at 2.53 Å", "from_the_defect_Å": 1.8, "in_the_perfect_film": "O at 2.12, 2.13, 2.13, 2.13 and 2.21 Å; nearest metal In at 3.21 Å", "moved_from_there_Å": 1.05, "s_electrons_gained_in_r²SCAN": 0.16, "in_the_perfect_film_in_r²SCAN": {"C_Q_MHz": 294, "η": 0.45}, "C_Q_MHz": {"r²SCAN": 338, "LAK": 332, "HSE06": 354}, "η": {"r²SCAN": 0.86, "LAK": 0.89, "HSE06": 0.89}}, {"nucleus": "⁶⁷Zn of atom 61", "is": "a metal with a share of the trapped electrons", "neighbours": "O at 1.92 and 1.95 Å; nearest metal In at 2.53 Å", "from_the_defect_Å": 2.09, "in_the_perfect_film": "O at 1.84, 1.90 and 1.95 Å; nearest metal In at 3.11 Å", "moved_from_there_Å": 0.65, "s_electrons_gained_in_r²SCAN": 0.08, "in_the_perfect_film_in_r²SCAN": {"C_Q_MHz": 50.9, "η": 0.43}, "C_Q_MHz": {"r²SCAN": 47.4, "LAK": 47.7, "HSE06": 48.3}, "η": {"r²SCAN": 0.23, "LAK": 0.23, "HSE06": 0.26}}], "other_atoms_within_4_Å": {"columns": "the atom (and its neighbours), its distance from the defect in Å, C_Q in MHz in the perfect film in r²SCAN, the same here in r²SCAN, LAK and HSE06, and η here in r²SCAN", "rows": ["O 126 (In3, was In4) 2.33 2.78 4.68 4.21 4.99 0.26", "In 3 (4 O, was 5 O) 2.50 250 -269 -266 -288 0.41", "O 132 (In2Ga) 2.87 4.70 5.72 5.36 5.96 0.43", "Ga 43 (4 O) 3.11 18.1 15.7 15.8 16.4 0.64", "O 113 (In2Zn2) 3.38 -2.97 2.09 2.03 -2.18 0.99", "O 90 (InGaZn) 3.40 -4.33 -4.02 -3.69 -4.16 0.73", "O 82 (GaZn2) 3.43 4.77 4.65 4.41 4.77 0.32", "O 92 (In2Ga) 3.46 5.46 5.05 4.67 5.28 0.73", "Ga 38 (4 O) 3.61 14.7 18.3 18.3 19.0 0.79", "O 147 (In2Zn, was In2Zn2) 3.67 2.62 4.05 3.73 4.29 0.61", "O 124 (InGa2) 3.89 -5.29 -5.42 -5.07 -5.60 0.95", "O 79 (In3Ga) 3.91 -3.04 -2.28 -2.08 -2.43 0.92"]}, "run_times": ["r²SCAN ground state, with core levels and field gradients, in VASP, 2 runs (167 to 168 atoms): 668 to 784 s each on 16 vCPUs (AMD EPYC, Intel Xeon).", "LAK ground state, with core levels and field gradients, in VASP (167 atoms): 900 s on 16 vCPUs (Intel Xeon).", "HSE06 ground state, with core levels and field gradients, in VASP (167 atoms): 3,852 s on 16 vCPUs (Intel Xeon)."]}